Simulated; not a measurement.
{"what": "Modifying a surface, as before an etch: added H, on bare Si(100), with buckled dimers (p(2×2))", "coverage": "10 H atoms in the cell, which is 8.5 per nm², or 5/4 for each (1×1) cell of the unreconstructed face", "series": "The coverage changes, through 2, 4, 6, 8, 10, 12 and 16 in the cell.", "method": "Plane-wave PAW DFT in our DFT code, with a smooth cutoff centred on 570 eV, a Γ-centred 3×3 mesh, a dipole correction, and Gaussian smearing of 0.02 eV, extrapolated to zero. Slabs and gases were relaxed in r²SCAN+rVV10. RPBE, rev-vdW-DF2 and HSE06 are single points on the r²SCAN+rVV10 structures and lattice, and of those only rev-vdW-DF2 has dispersion. The cell keeps the untreated lattice, so a modified layer can be strained. Energies have no zero-point, thermal or spin–orbit terms, and none is a barrier. Each slab's energy had a search for lower electronic states, spin-polarised ones included (a lighter one in HSE06). Each gas is the lowest of a few shapes, in each functional's own lowest spin, which needn't be the measured ground state.", "starting_surface": "H₁₆Si₅₆, over 118.2 Å². The slab was cut from the bulk crystal, with 7 atomic layers and an H-capped back. The lowest 2 layers and their H are held. The p(2×2) buckling stands in for the real face's closely related c(4×2).", "search": "Basin hopping with short anneals, on the learned potentials PET-MAD-XS and PET-MAD-S (1.6), which have no spin, tried 7,966 structures, with the added atoms on the surface, in its bonds and beneath it. From the lowest, 200 more were tried on another learned potential. The lowest structures on like materials and with other added elements were also tried here, first on a learned potential. The surface's own atoms could move, but none was added or lost. A structure didn't count if a molecule had come off (but for a hydride that hydrogen bonds hold), if two like added atoms had bonded, if one lay among the held atoms, or if it stood over 6 Å above the starting top. DFT calculated 18 of them and relaxed 4, with PET-MAD-S choosing the optimiser's steps. The lowest in this cell needn't be the real surface's form, nor one that it can reach.", "known_errors": "This kind's check against measurements passed for structures, and missed for energies and levels. In r²SCAN+rVV10, 25 bond lengths of adatoms on metals, Si and Ge were off by a mean 1.3% (0.03 Å), and the commonest site was right in all 30 layers, though for I on Ni(100) the lowest structure was a rebuilt one, and not the measured overlayer. It overbound H, O, Cl and I on metals by a mean 12% of the bond to the free atom (0.41 eV in 14 cases, against a mark of 8%), and by 28% in the four with a halogen. On those 14, rev-vdW-DF2 erred by 12% and RPBE by 5%. They take the lowest calculated coverage, which can be below the measured one. In r²SCAN+rVV10, eight changes of a work function, ionisation energy or electron affinity were off by a mean 38% (0.51 eV, against a mark of 25%), and 11 of 12 measured signs were right. The largest error was 87% (2.6 eV), for O on diamond, where the search found a rebuilt layer that the real surface needn't have. No binding energy was checked on a semiconductor. Against nine measured enthalpies of reactions among main-group gases, the bare electronic energies were off by a mean 2% (0.16 eV) in r²SCAN+rVV10, 8% in RPBE, 5% in rev-vdW-DF2 and 2% in HSE06. Against four of tungsten's fluorides, which also lack spin–orbit coupling, r²SCAN+rVV10 overbound by a mean 7% (0.9 eV). Removal energies haven't been checked against measurements, and aren't etch rates. They can jump by several eV between coverages, with how well the hole heals. Of about 1,600 whose remaining atoms another calculation also reached, a fifth were over 10% lower with the rest in its lowest known form. RPBE's removal energies can be far below the others'. In one test each on Si, TiN and HfO₂, relaxing the slabs in RPBE at its own volume raised them by 1, 5 and 19% (up to 0.65 eV), which closed under a fifth of that difference. A second search, twice as hard and from another seed, ended over 0.05 eV a cell above or below the first in 3 of 78 plain overlayers, and in 33 of 76 rebuilt layers. Those 33 differed by a median 3% of the mean reaction energy (0.04 eV), and four by over 10%. On the same structures and one k-point, VASP differed from our DFT code by a mean 0.7% in both 173 reaction energies (0.01 eV) and 100 removal energies (0.03 eV). Lower structures can still have been missed. A rebuilt layer's shift of levels depends on the structure that its search ended in, which all the methods share. In 76 such layers a second search moved it by a mean 22% (0.24 eV) in r²SCAN+rVV10, and by up to 2 eV, with a change of sign. It moved 78 plain overlayers' shifts by a mean 4%, and seven of those by 0.05 to 0.5 eV.", "lowest_structure_in_r²SCAN+rVV10": "Back bonds broken in the cell: 1. Added atoms that lie beneath a neighbour: 0. Atoms other than H, N, O, S and halogens that lie over 1.2 Å from the starting places that they best match: 1 Si (up to 1.3 Å).", "reaction_energies_eV (negative is downhill)": [{"reaction": "1/2 H₂(g) → H(surface)", "mean_from_the_starting_surface": {"r²SCAN+rVV10": -0.88, "RPBE": -0.69, "rev-vdW-DF2": -0.77, "HSE06": -0.88}, "methods_on_its_sign": "they agree", "mean_from_8_to_10_in_the_cell": {"r²SCAN+rVV10": -0.1, "RPBE": 0.04, "rev-vdW-DF2": -0.08, "HSE06": -0.06}}, {"reaction": "H(g) → H(surface)", "mean_from_the_starting_surface": {"r²SCAN+rVV10": -3.22, "RPBE": -2.98, "rev-vdW-DF2": -3.2, "HSE06": -3.15}, "methods_on_its_sign": "they agree"}], "taking_off_an_atom": {"about": "The energy to take one atom of the surface into the gas, alone or with ligands from within 5 Å. PET-MAD-S ranked up to 12 unlike atoms that have enough within that reach, mostly with only their own and the nearest others, and DFT relaxed what the easiest of those left behind. That had no further search, so each value is an upper bound on its reaction's energy in this cell. A lone atom was taken from a modified site. Bonds and moves are net changes, since a like atom can drop into the hole. Only these products were tried.", "from_this_surface": [{"leaves_as": "SiH₂(g)", "its_unpaired_electrons_in_r²SCAN+rVV10": 0, "energy_eV": {"r²SCAN+rVV10": 4.85, "RPBE": 3.82, "rev-vdW-DF2": 4.35, "HSE06": 4.62}, "methods_on_the_sign": "they agree", "bonds_cut": {"Si–Si": 2}, "its_ligands": "It had 2 of its 2 ligands already.", "atoms_tried": 7, "largest_move_of_the_rest_Å": 0.49}, {"leaves_as": "SiH₄(g)", "its_unpaired_electrons_in_r²SCAN+rVV10": 0, "energy_eV": {"r²SCAN+rVV10": 4.42, "RPBE": 3.54, "rev-vdW-DF2": 4.19, "HSE06": 4.39}, "methods_on_the_sign": "they agree", "bonds_cut": {"Si–Si": 3, "Si–H": 3}, "net_bonds_gained_by_the_rest": {"Si–Si": 1}, "its_ligands": "It had 1 of its 4 ligands, and took 3 from other atoms.", "atoms_tried": 6, "largest_move_of_the_rest_Å": 1.08, "with_the_rest_in_its_lowest_known_form": {"about": "Another calculation reached a lower structure of the remaining atoms, from another starting surface on the same held atoms. Getting there from this one may take several hops, which weren't calculated.", "energy_eV": {"r²SCAN+rVV10": 4.17, "RPBE": 3.07, "rev-vdW-DF2": 3.68, "HSE06": 3.98}}}], "from_the_starting_surface": [{"leaves_as": "Si(g)", "its_unpaired_electrons_in_r²SCAN+rVV10": 2, "energy_eV": {"r²SCAN+rVV10": 6.2, "RPBE": 5.56, "rev-vdW-DF2": 5.83, "HSE06": 6.2}, "methods_on_the_sign": "they agree", "bonds_cut": {"Si–Si": 3}, "atoms_tried": 4, "largest_move_of_the_rest_Å": 0.83}]}, "the_modified_layer": {"about": "All in r²SCAN+rVV10, as means over each group. For the surface's own atoms, two numbers are the values before and after the modification. Bonds are judged by distance. A back bond joins two of the starting surface's atoms, other than H and terminal groups, and counts as broken once it's 25% longer or another atom has gone into it. ICOHP (more negative for a stronger covalent bond, and not a bond energy) and the bond order ICOBI come from our DFT code's own, still provisional projection, and compare only between bonds of the same elements. Bader's charges are left out where their basins are in doubt. Löwdin's depend on the projection, and show only trends.", "added_atoms": [{"atoms": "10 H, bonded to 1 Si", "height_over_those_Å": 1.18, "Bader_charge_e": -0.67, "Löwdin_charge_e": -0.05, "H–Si": {"length_Å": 1.492, "ICOHP_eV": -6.09, "ICOBI": 0.94}}], "lowest_and_highest_added_atom_over_the_starting_top_Å": [0.41, 1.12], "mean_distance_to_the_nearest_like_added_atom_Å": {"H": 2.84}, "the_surface's_atoms": [{"atoms": "6 Si, bonded to 1 H of the added atoms", "rise_Å": 0.08, "Bader_charge_e": [-0.01, 0.68], "change_of_Löwdin_charge_e": 0.09, "back_bonds_an_atom": {"before": 3.0, "kept": 3.0}, "kept_back_bonds": {"to": "Si", "length_Å": [2.352, 2.376], "ICOHP_eV": [-5.59, -5.35], "ICOBI": [1.001, 0.933]}}, {"atoms": "2 Si, bonded to 2 H of the added atoms", "rise_Å": 0.2, "Bader_charge_e": [-0.02, 1.36], "change_of_Löwdin_charge_e": 0.21, "back_bonds_an_atom": {"before": 3.0, "kept": 2.0, "broken": 1.0}, "kept_back_bonds": {"to": "Si", "length_Å": [2.358, 2.349], "ICOHP_eV": [-5.47, -5.53], "ICOBI": [0.93, 0.951]}}], "broken_back_bonds_in_the_cell": 1}, "levels_eV": {"about": "The edges are the highest filled and lowest empty levels on the mesh, from the vacuum over the top face. The whole slab's are often states of its untreated back. They are a thin slab's, which may be surface states, and aren't the bulk's ionisation energy or electron affinity.", "edges": {"r²SCAN+rVV10": {"before": {"whole_slab": [-5.34, -4.99]}, "after": {"whole_slab": [-5.24, -3.75]}}, "HSE06": {"before": {"whole_slab": [-5.5, -4.79]}, "after": {"whole_slab": [-5.48, -3.57]}}}, "rise_of_the_vacuum_level_over_the_held_atoms'_potential": {"r²SCAN+rVV10": -0.41, "RPBE": -0.32, "rev-vdW-DF2": -0.32, "HSE06": -0.39}}, "other_structures": {"others_that_r²SCAN+rVV10_relaxed_to_within_0.01_to_0.2_eV_a_cell": 1}, "structure": {"about": "Relaxed in r²SCAN+rVV10, in Cartesian Å, and without its 48 deepest atoms.", "cell": [[10.872, 0.0, 0.0], [0.0, 10.872, 0.0], [0.0, 0.0, 29.0]], "added": ["H 2.57 0.12 12.34", "H 8.03 5.58 12.34", "H 5.58 8.03 12.34", "H 0.12 2.57 12.34", "H 10.73 8.30 12.33", "H 8.30 10.73 12.33", "H 3.29 4.87 12.21", "H 4.85 3.30 12.20", "H 6.50 1.65 11.64", "H 1.64 6.51 11.63"], "others": ["Si 5.53 2.63 11.06", "Si 2.62 5.53 11.06", "Si 2.21 0.50 10.95", "Si 7.65 5.94 10.95", "Si 5.94 7.65 10.94", "Si 0.50 2.21 10.94", "Si 10.36 8.66 10.93", "Si 8.66 10.36 10.93", "Si 4.12 6.76 9.73", "Si 1.39 4.03 9.73", "Si 4.03 1.39 9.73", "Si 6.76 4.12 9.73", "Si 9.43 6.87 9.72", "Si 1.28 9.59 9.72", "Si 6.87 9.43 9.72", "Si 9.59 1.28 9.72", "Si 2.73 8.18 8.45", "Si 10.84 5.43 8.45", "Si 5.43 10.84 8.45", "Si 8.18 2.73 8.45", "Si 5.39 5.39 8.30", "Si 2.76 2.76 8.30", "Si 0.00 0.00 8.23", "Si 8.15 8.15 8.23"]}, "run_times": ["r²SCAN+rVV10 relaxation of the starting surface in our DFT code, with other functionals' single points (72 atoms): 426 s on 16 vCPUs (AMD EPYC).", "r²SCAN+rVV10 relaxations of a gas in our DFT code, with other functionals' single points, 5 runs (1 to 5 atoms): 29 to 470 s each on 8 vCPUs (AMD EPYC).", "r²SCAN+rVV10 relaxations with the treatment undone, in our DFT code (72 atoms): 265 s on 16 vCPUs (AMD EPYC).", "r²SCAN+rVV10 relaxations of the surfaces that products leave behind, in our DFT code, with other functionals' single points, 2 runs (71 to 77 atoms): 1,084 to 1,677 s each on 16 vCPUs (AMD EPYC).", "HSE06 single points in our DFT code, from r²SCAN+rVV10's states, 2 runs (71 to 82 atoms): 52 to 63 s each on one H200.", "basin hopping on the learned potentials PET-MAD-XS and PET-MAD-S (1.6), 2 runs (82 atoms): 1,704 to 2,115 s each on 16 vCPUs (AMD EPYC).", "random changes to structures, with no calculation: 7 s on 4 vCPUs (AMD EPYC).", "relaxations with a learned potential, and not DFT, 3 runs (82 atoms): 1 to 23 s each on one shared H100.", "r²SCAN+rVV10 relaxations of a coverage's candidates in our DFT code, with other functionals' single points (82 atoms): 790 s on 16 vCPUs (AMD EPYC)."]}